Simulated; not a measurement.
{"step": "C2H5* → CH3* + CH2*", "face": "Ni₂Al₃(10-11)", "about": "Part of a network of reactions for the thermal atomic layer deposition of Ni2Al3 on itself. The slab was cut from the crystal at rev-vdW-DF2's lattice (a = 4.023, c = 4.895 Å), and is 8.5 Å thick, with its lowest 56% of atoms held and Al outermost. In rev-vdW-DF2 it had the lowest surface energy of 27 endings of 9 low-index faces that aren't polar, each in its smallest cell, at chemical potentials midway between those of the film's equilibria with its two neighbouring solids. In rev-vdW-DF2's tests of this slab with Cl, CO and an adatom, a finer k-mesh than the energies' moved an energy of adsorption by up to 0.01 eV (0.9%), a wider cell (where the site was the same) by 0.01 eV (0.9%), and more held layers by 0.04 eV (2.9%), where the percentages are of those energies' mean size.", "method": "Plane-wave PAW DFT in our DFT code. rev-vdW-DF2 made the structures and vibrations, from starts that learned potentials proposed, and r²SCAN+rVV10, optB88-vdW and RPBE are single points on those structures. optB88-vdW is close kin to rev-vdW-DF2, so their agreement shows little, and RPBE has no dispersion, so it binds large fragments too weakly. A star marks what is adsorbed. Each fragment is alone in its cell on a clean face, where a film that grows is crowded and rough. Energies are electronic, with no zero-point energy unless they say so. The slab is Al60Ni30, with its lowest 50 atoms held, in a cell of 1.21 nm² by 25 Å, with a dipole correction. Its k-mesh is 2×2 shifted for structures and 3×3 for energies, which are extrapolated from a Gaussian smearing of 0.2 eV. Each energy had a search for lower electronic states. rev-vdW-DF2's also tested for a magnet, and the other methods have spin only where it found one. Wavenumbers are with the slab held still, so by the reduced mass the stretch of a bond to one of its atoms is too low, by up to about half where that atom is much the lighter. Reactants and products are each at their lowest found, and apart, from runs that aren't among those timed here. Atoms count as bonded within 1.22 times the sum of their covalent radii plus 0.1 Å, and hollows of different stacking aren't told apart.", "search": "The learned potential PET-MAD began 18 scans and 40 guesses with the bonds half made, and refined the lowest, which it also tried at 24 other places. Another learned potential climbed from 32 copies of the lowest tops. DFT tried 2 of the lowest paths, and a lower one may exist. Moves between sites and conformers are taken to be faster than the step. One calculator jumped between all these structures, which is the likely cause of any warning on its trajectory's energy.", "known_errors": ["Against 15 barriers of small molecules on Ru, Rh, Ir and NiAl, derived from measurements (three are those of functionals that match molecular beams, one of them RPBE), the mean absolute error was 0.41 eV (46% of the mean size) in rev-vdW-DF2, 0.50 (55%) in r²SCAN+rVV10, 0.35 (39%) in optB88-vdW and 0.16 (18%) in RPBE. On average rev-vdW-DF2 put the 7 from the gas 0.56 eV (77%) too low, the 5 splittings on the surface 0.29 eV (31%) too low and the 3 recombinations 0.28 eV (22%) too high. In rev-vdW-DF2, 29 differences between them of over 0.2 eV (0.87 on average) were 58% off, and 86% had the right sign. So rev-vdW-DF2 missed our pass mark (0.2 eV and 25%, with differences under 50% off and 85% right in sign). RPBE met it. Trends between faces are barely tested. No measured case had a halogen, a precursor or a large ligand, or was on Mo or a silicide.", "A random 162 steps were searched again on PET-MAD alone, about three times as hard and from another seed. In rev-vdW-DF2 its top was over 0.1 eV lower (about 14% of a typical barrier) in 24, and that much higher in 11. Only 10 of the lower ones were converged saddles that lead to the products, and those were at most 0.5 eV lower.", "As a test of the program alone, VASP made r²SCAN+rVV10 single points on the same structures for 1099 steps of smaller fragments without spin. Its barriers differed from our DFT code's by a mean 0.004 eV (0.6% of their mean size), and by at most 0.03."], "outcome": "The top is a saddle that was converged on DFT's forces, with a negative curvature along its mode. DFT relaxations from its two sides gave the structures before and after it. Those could stop at 0.05 eV/Å, so either may be a shelf and no true minimum.", "top_above_the_reactants_eV": {"rev-vdW-DF2": 1.93, "r²SCAN+rVV10": 2.04, "optB88-vdW": 1.93, "RPBE": 1.94, "range": "0.11 eV, 6% of their mean size (0.11 eV without RPBE)"}, "reaction_energy_eV": {"rev-vdW-DF2": -0.41, "r²SCAN+rVV10": -0.44, "optB88-vdW": -0.47, "RPBE": -0.45, "range": "0.06 eV, 14% of their mean size (0.06 eV without RPBE)", "signs": "agree"}, "rates": {"about": "By transition-state theory, at kT/h over the highest in free energy of the top and the two sides, with no tunnelling, diffusion or count of equivalent paths. Where two fragments meet, a constant is per site, and is to be multiplied by both coverages. The adsorbate's atoms vibrate harmonically on a rigid slab, with imaginary modes and those under 50 cm⁻¹ raised to that, which understates the entropy of what is loosely bound.", "°C": [200, 300, 400], "forward": {"rev-vdW-DF2_zero_point_change_to_the_top_eV": -0.12, "rev-vdW-DF2_prefactor_over_the_top_at_300_°C_per_s": "7.2e+12", "log10_rate_constant_per_s": {"rev-vdW-DF2": [-6.5, -3.1, -0.6], "r²SCAN+rVV10": [-7.7, -4.0, -1.4], "optB88-vdW": [-6.5, -3.1, -0.6], "RPBE": [-6.7, -3.2, -0.7], "range": [1.2, 0.9, 0.8], "range_without_RPBE": [1.2, 0.9, 0.8]}}, "backward": {"rev-vdW-DF2_zero_point_change_to_the_top_eV": 0.0, "rev-vdW-DF2_prefactor_over_the_top_at_300_°C_per_s": "6.9e+12", "log10_rate_constant_per_s": {"rev-vdW-DF2": [-12.0, -7.7, -4.6], "r²SCAN+rVV10": [-13.6, -8.9, -5.7], "optB88-vdW": [-12.7, -8.2, -5.1], "RPBE": [-12.7, -8.2, -5.1], "range": [1.6, 1.2, 1.1], "range_without_RPBE": [1.6, 1.2, 1.1]}}}, "in_rev-vdW-DF2": {"apart": {"C2H5*": "C to 1 Al", "CH2*": "C to 2 Al", "CH3*": "C to 1 Al"}, "along_the_path": {"before": {"eV_against_the_top_on_the_structures_mesh": -1.94, "parting_C1–C4_Å": 1.53, "bonded": "C to 1 Al"}, "top": {"eV_against_the_top_on_the_structures_mesh": 0.0, "parting_C1–C4_Å": 2.23, "bonded": "C to 2 Al; C to 1 Al"}, "after": {"eV_against_the_top_on_the_structures_mesh": -1.72, "parting_C1–C4_Å": 4.34, "bonded": "C to 2 Al; C to 1 Al"}}, "at_the_top": {"bonds_to_the_slab_Å": {"C1–Al(s)": [2.03, 2.25], "C4–Al(s)": [2.21]}, "own_bonds_Å": {"C1–H2": 1.1, "C1–H3": 1.1, "C4–H5": 1.09, "C4–H6": 1.1, "C4–H7": 1.1}, "bader_charge_e": -1.23, "bader_charges_e": {"C1": -0.9, "H2": 0.02, "H3": 0.01, "C4": -0.43, "H5": 0.04, "H6": 0.01, "H7": 0.02}, "work_function_eV": {"clean": 3.87, "with_it": 3.72}, "largest_move_of_a_slab_atom_Å": 0.62, "wavenumbers_cm-1": "473i 69 117 155 162 295 407 553 612 708 871 930 1103 1323 1354 1405 2914 2955 3027 3037 3083", "structure_Å": "C1 0.00 0.00 1.91; H2 -0.05 0.90 2.54; H3 0.32 -0.86 2.51; C4 -2.11 -0.38 2.53; H5 -1.60 -0.33 3.49; H6 -2.81 0.46 2.42; H7 -2.62 -1.36 2.45; Al(s) -1.60 -0.40 0.38; Al(s) 1.01 0.26 0.17"}}, "run_times": ["a search for a fragment's poses with the learned potential PET-MAD (97 atoms): 343 s on 16 vCPUs (Intel Xeon).", "a search for a step's saddles with the learned potential PET-MAD (97 atoms): 2,214 s on 16 vCPUs (AMD EPYC).", "rev-vdW-DF2 search for a saddle and its ends in our DFT code, with the learned potential PET-MAD choosing the steps (97 atoms): 899 s on 16 vCPUs (Intel Xeon).", "rev-vdW-DF2 relaxation of a slab in our DFT code (90 atoms): 31 s on 16 vCPUs (AMD EPYC).", "rev-vdW-DF2 single point on a slab in our DFT code, with a search for lower electronic states, 3 runs (90 to 97 atoms): 43 to 650 s each on 16 vCPUs (AMD EPYC, Intel Xeon).", "r²SCAN+rVV10 single point on a slab in our DFT code, with a search for lower electronic states, 2 runs (90 to 97 atoms): 135 to 306 s each on 16 vCPUs (AMD EPYC, Intel Xeon).", "optB88-vdW single point on a slab in our DFT code, with a search for lower electronic states, 2 runs (90 to 97 atoms): 32 to 75 s each on 16 vCPUs (AMD EPYC, Intel Xeon).", "RPBE single point on a slab in our DFT code, with a search for lower electronic states, 2 runs (90 to 97 atoms): 42 to 47 s each on 16 vCPUs (AMD EPYC, Intel Xeon).", "searches for saddles and their ends with a learned potential, and not DFT (97 atoms): 22 s on one shared H100.", "rev-vdW-DF2 force constants of an adsorbate by finite differences in our DFT code, 2 runs (97 atoms): 462 to 467 s each on 16 vCPUs (AMD EPYC, Intel Xeon)."]}